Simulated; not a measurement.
{"formula": "BaSr(O2)2", "space_group": "C2/m", "property": "point defect", "of": {"defect": "Ba vacancy"}, "method": {"name": "r²SCAN supercell at one k-point, searched from several starting structures in PBEsol, corrected for its size, and set against HSE06's band edges", "program": "VASP 6.6.1, with our DFT code for the band edges and the permittivity, and pydefect 0.10.1 for the correction", "known_error": "This sort of defect wasn't checked systematically, but donors' levels deeper than 0.1 eV were 0.4 eV from measured ones on average, and anion vacancies' 0.6 eV; formation energies were 0.5 eV off for Schottky and Frenkel pairs, nearly all in halides, and a like calculation of neutral oxygen vacancies was 0.8 eV off."}, "notes": ["Charges from +2 to −2 were calculated, in a supercell of 48 atoms whose images lie 10.0 Å apart. There, at one mean-value k-point, away from Γ, VASP relaxed twelve defect structures with PBEsol, and then, with r²SCAN, the best at each charge that the defect held. A relaxation stops, often at its first step in the second functional, once it is predicted to gain under 4 meV more in the first or 8 meV in the second, and that gain is counted. One that runs out of steps may have up to 50 meV left. The size correction (after Kumagai and Oba) uses a static permittivity of 12 to 23 by axis.", "The remaining notes are on the crystal's structure and ground state.", "The gap in r²SCAN is typically 20 to 30% too narrow, by our tests."], "caution": "Some of these results are doubtful; see the notes after them.", "values": {"stable_charges": null, "transition_levels": null, "formation_energy_with_fermi_level_at_valence_band_top_eV": null, "formation_energy_with_fermi_level_in_mid_gap_eV": null}, "structure": {"cell": {"a": 6.689, "b": 5.196, "c": 5.378, "beta": 91.02}, "sites": [["Ba", "2a", 0, 0, 0], ["Sr", "2d", 0, 0.5, 0.5], ["O", "4i", 0.1111, 0, 0.4974], ["O", "4i", 0.3957, 0, 0.044]], "relaxed_in": "r²SCAN", "starting_structure": "a calculated one from the Open Quantum Materials Database"}, "ground_state": {"method": "r²SCAN", "program": "our DFT code", "energy_above_hull_meV_per_atom": 37, "magnetic_order": "none"}, "notes_on_the_results": {"notes": ["The band edges are HSE06's, by our DFT code, 4.7 eV apart. Aligned by the mean electrostatic potential, HSE06's valence-band top lies 0.82 eV below r²SCAN's, and its conduction-band bottom 0.43 eV above r²SCAN's, whose gap is 3.46 eV with the supercell's settings. Unless it is said below, a deep level stays put while those edges move, so its depth changes by that edge's shift.", "The defect's levels aren't settled, since at a charge of +1 a run didn't finish or didn't settle, and at a charge of −1 the whole cell rearranged. Started from the same rearrangement, the perfect supercell falls by 0.70 eV in PBEsol, so at the search's rough settings the crystal itself isn't stable.", "The study goes on without counting those runs of the defect, so none of the numbers below is settled. That leaves no calculated state at a charge of +1 and −1, though one there may be stable. It may lie far lower, so any formation energy below may be far too high, and any charge beyond those that were calculated is a guess. Started from the distortion around one of the defect's states, the perfect supercell falls by 0.59 eV in PBEsol, and each state's energy may hold a gain of that kind. As the Fermi level rises through the gap, the defect's charge goes from 0 to −1, then −2. (0/−1) isn't settled: at a charge of 0, a further hole may well be held like the one before it, but this method can't show by how much. (−1/−2) isn't settled: at a charge of −1, a state that holds its hole may be missing. It isn't known whether the defect can turn positive.", "At a charge of −2, its 10 nearest O (at first 2.65 to 2.82 Å away) move about 0.05 Å outwards.", "Formation energy, not settled: −1.95 eV with the Fermi level in mid-gap (2.36 eV or less at the valence-band top and −6.66 eV at the conduction-band bottom), with a chemical potential, counted from the element at 0 K, of −5.58 eV for Ba, in equilibrium with solid BaO₂ from the Materials Project, solid SrO₂ from OQMD and solid SrO from the Materials Project. By these energies the crystal can't form from O₂ at 1000 K and 1 bar (−1.10 eV for O), so, of the growths that its competing phases allow, the one that needs the least of that gas is taken, whether or not it is the best. Where the energy is below zero, the defect would form until it had moved the Fermi level. These energies put the crystal 37 meV per atom above its competing phases of other formulas, so it is taken as level with them, which narrows the chemical potentials' range or fixes them.", "At a charge of +1, −1 and −2 at least one starting structure didn't settle, or rearranged the whole cell, and is left out.", "These further numbers aren't settled. A state at a charge of −1 isn't counted, since the whole cell rearranged. If it is counted, then by r²SCAN's own states, at 0, −1 and −2, (0/−1) lies 1.08 eV inside the valence band, and (−1/−2) lies 0.81 eV above the valence-band top. A carrier in a wide orbital is counted from its band edge there, and moves with it from r²SCAN to HSE06. The energy of so spread a hole depends on the cell. At its one k-point, the perfect crystal's highest filled level lies 0.09 eV below the valence-band top. A rearranged cell's energy may include the 0.70 eV that the perfect supercell gains too."]}, "run_times": {"this_property": ["Our DFT code, r²SCAN single point (6 atoms, 108 k-points): 7 s on 4 vCPUs (AMD EPYC).", "Our DFT code, HSE06 single point with band energies (6 atoms, 75 k-points, bands at 5 k-points): 25 s on 16 vCPUs (AMD EPYC).", "Our DFT code, r²SCAN single point with band energies (6 atoms, 196 k-points, bands at 4 k-points): 5 s on 4 vCPUs (AMD EPYC).", "Our DFT code, r²SCAN DFPT Γ-point phonons, permittivity and Born charges with their ground state (6 atoms, 108 k-points, further k-points of its own for the field's response): 11 s on 16 vCPUs (AMD EPYC).", "pydefect, finite-size charge corrections, 11 runs: 2 to 4 s each on 4 vCPUs, summing to 33 s.", "Its runs, timed or not, include those on the perfect crystal, and any on an element, but not those behind its hull of competing phases."]}}